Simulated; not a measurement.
{"material": "amorphous Ba₀.₆Y₀.₄O₁.₂ on SiGe₃", "family": "amorphous insulators on silicon, germanium and other cubic channels", "design": {"channel": "SiGe3", "host": "Ba", "guest": "Y", "share": 0.4, "nitrogen": 0}, "what": "one periodic stack of amorphous Ba₀.₆Y₀.₄O₁.₂ and SiGe₃(001), with two interfaces", "formula": "Ba30Y20Ge64O76Si24", "method": "A stack is periodic, with two abrupt interfaces on SiGe₃(001), and has no native oxide, interlayer, hydrogen or fixed charge. The insulator has just enough extra anions to take the electrons of the faces' cut bonds. The channel is an unstrained, ordered cell of eight atoms, and not a random alloy. The insulator was melted and quenched between the faces by the learned potential PET-MAD, with every mass set to 25 u, under restraints that keep the channel whole, its back bonds free of anions, the anions apart and the film unpolarised. Then r²SCAN relaxed it for up to about eight steps at one k-point, with the channel's inner planes held, and lined up the two sides by the potentials at their atoms. The insulator's edges are medians over 6 cells of the glass alone, which PET-MAD quenched and r²SCAN relaxed. They are from PBE0 with 1/ε∞ of exact exchange, in one snapshot of PET-MAD's zero-point and 300 K vibrations. The channel's edges are HSE06's at r²SCAN's lattice, with the valence edge raised as spin–orbit coupling raises r²SCAN's. The code is our DFT code, but for the channel's lattice and spin–orbit shift and the glass's ε∞, which are VASP's.", "check_against_measurements": {"summary": "This method failed its check, against internal photoemission from one group on 12 channels and photoemission from seven groups on silicon. Between channels, a change in the insulator's conduction edge over the channel's valence edge was 0.68 eV off (root mean square), where 0.5 was allowed and predicting no change gives 0.70. A change of insulator was 0.69 eV off for electrons, against 0.64, and 0.87 for holes, against 0.92. Without silica, both were about twice as far off as predicting no change. Against internal photoemission, the conduction edges of insulators other than silica lay 0.5 eV too low on silicon, on average, and 0.5 eV too high on germanium. Barriers for holes were 0.7 eV too high on average, and Al₂O₃'s and HfO₂'s on silicon 0.9 to 2.3 eV too high. Nine of the alloy channels weren't compared, SiGe among them. The channel's gap, which the barrier for electrons subtracts, is unchecked, as are the density, the permittivity and the bonds.", "properties": {}}, "caveats": ["The potential feels no long-range field, and it sets where the ions near the interface end up, and so the interface's dipole. Melting eight pairs again in r²SCAN moved their mean barriers by up to 0.7 eV, and the standard errors leave that out.", "A stack has a gap if r²SCAN gives it over 0.3 eV at its one k-point. The others are averaged in, and the mean is unsound if they are the majority.", "By our own rule, a cell is partly crystallised if its cations' strongest Bragg peak is over half a perfect crystal's. Glassy ones have 0.15 to 0.4 of it, and some lie between.", "The hybrid's gaps of these glasses can miss those of real films by about 2 eV either way. Silica's is 9.9 eV against a measured 8.9 (Afanas'ev and Stesmans, 2000)."], "this_stack": {"electron_barrier_ev": 1.788, "hole_barrier_ev": 1.819, "r2scan_gap_at_one_k_point_ev": 1.206}, "mean_of_all_stacks": {"electron_barrier_ev": 1.89, "hole_barrier_ev": 1.717, "percent_with_a_gap": 70.0}, "partly_crystallised": false, "strongest_bragg_peak_of_the_cations": 0.198, "mean_atom_of_the_channel_faces": {"bonds_to_insulator_anions": 2.0, "bonds_to_insulator_cations": 0.0, "bonds_along_the_face": 0.0, "share_with_under_four_bonds": 0.0}, "largest_force_left_ev_angstrom": 0.162, "quench_ps": 13.8, "structure_from_learned_potential": {"lattice_angstrom": [[11.229, 0.0, 0.0], [0.0, 11.229, 0.0], [0.0, 0.0, 36.687]], "sites_fractional": [["Ge", 0.0105, 0.0271, 0.3784], ["Ge", 0.2324, 0.2541, 0.3842], ["Ge", 0.0126, 0.5105, 0.3771], ["Ge", 0.2178, 0.7341, 0.3829], ["Ge", 0.525, 0.001, 0.3899], ["Ge", 0.7322, 0.2287, 0.3898], ["Ge", 0.5178, 0.5168, 0.3845], ["Ge", 0.7264, 0.7341, 0.3787], ["Ge", 0.3774, 0.1209, 0.3512], ["Ge", 0.3714, 0.6242, 0.3465], ["Ge", 0.8631, 0.1323, 0.3437], ["Ge", 0.8676, 0.6213, 0.3421], ["Si", 0.1301, 0.3794, 0.3404], ["Si", 0.1201, 0.8772, 0.3434], ["Si", 0.6297, 0.3734, 0.3482], ["Si", 0.6223, 0.8793, 0.3431], ["Si", 0.2522, 0.0005, 0.3087], ["Si", 0.2531, 0.5025, 0.3058], ["Si", 0.7483, 0.9991, 0.3063], ["Si", 0.7455, 0.492, 0.3068], ["Ge", 0.9987, 0.2523, 0.3061], ["Ge", 0.9971, 0.7515, 0.306], ["Ge", 0.5004, 0.2495, 0.3099], ["Ge", 0.4967, 0.7518, 0.3072], ["Ge", 0.1264, 0.1236, 0.2678], ["Ge", 0.3736, 0.3764, 0.2678], ["Ge", 0.1264, 0.6236, 0.2678], ["Ge", 0.3736, 0.8764, 0.2678], ["Ge", 0.6264, 0.1236, 0.2678], ["Ge", 0.8736, 0.3764, 0.2678], ["Ge", 0.6264, 0.6236, 0.2678], ["Ge", 0.8736, 0.8764, 0.2678], ["Ge", 0.0014, 0.9986, 0.2287], ["Ge", 0.2486, 0.2514, 0.2287], ["Ge", 0.0014, 0.4986, 0.2287], ["Ge", 0.2486, 0.7514, 0.2287], ["Ge", 0.5014, 0.9986, 0.2287], ["Ge", 0.7486, 0.2514, 0.2287], ["Ge", 0.5014, 0.4986, 0.2287], ["Ge", 0.7486, 0.7514, 0.2287], ["Ge", 0.3736, 0.1236, 0.1904], ["Ge", 0.3736, 0.6236, 0.1904], ["Ge", 0.8736, 0.1236, 0.1904], ["Ge", 0.8736, 0.6236, 0.1904], ["Si", 0.1264, 0.3764, 0.1904], ["Si", 0.1264, 0.8764, 0.1904], ["Si", 0.6264, 0.3764, 0.1904], ["Si", 0.6264, 0.8764, 0.1904], ["Si", 0.2486, 0.9986, 0.153], ["Si", 0.2486, 0.4986, 0.153], ["Si", 0.7486, 0.9986, 0.153], ["Si", 0.7486, 0.4986, 0.153], ["Ge", 0.0014, 0.2514, 0.153], ["Ge", 0.0014, 0.7514, 0.153], ["Ge", 0.5014, 0.2514, 0.153], ["Ge", 0.5014, 0.7514, 0.153], ["Ge", 0.1264, 0.1236, 0.1148], ["Ge", 0.3736, 0.3764, 0.1148], ["Ge", 0.1264, 0.6236, 0.1148], ["Ge", 0.3736, 0.8764, 0.1148], ["Ge", 0.6264, 0.1236, 0.1148], ["Ge", 0.8736, 0.3764, 0.1148], ["Ge", 0.6264, 0.6236, 0.1148], ["Ge", 0.8736, 0.8764, 0.1148], ["Ge", 0.0024, 0.997, 0.0753], ["Ge", 0.252, 0.2467, 0.0764], ["Ge", 0.9994, 0.4981, 0.0753], ["Ge", 0.2509, 0.751, 0.0742], ["Ge", 0.505, 0.9945, 0.0734], ["Ge", 0.7512, 0.2499, 0.0743], ["Ge", 0.5022, 0.5015, 0.0755], ["Ge", 0.7495, 0.7503, 0.0757], ["Ge", 0.3712, 0.118, 0.0363], ["Ge", 0.3749, 0.6233, 0.0357], ["Ge", 0.8728, 0.1162, 0.0361], ["Ge", 0.8658, 0.6176, 0.0372], ["Si", 0.1255, 0.3698, 0.0398], ["Si", 0.1272, 0.8753, 0.0361], ["Si", 0.637, 0.3875, 0.0379], ["Si", 0.6368, 0.8728, 0.0345], ["Si", 0.2239, 0.0173, 0.9979], ["Si", 0.2626, 0.473, 0.004], ["Si", 0.7831, 0.9723, 0.9963], ["Si", 0.7353, 0.5183, 0.9943], ["Ge", 0.0183, 0.2302, 0.0006], ["Ge", 0.9837, 0.7542, 0.0012], ["Ge", 0.49, 0.2762, 0.0059], ["Ge", 0.5263, 0.7267, 0.9973], ["O", 0.0358, 0.4659, 0.891], ["Y", 0.8709, 0.0239, 0.6048], ["O", 0.277, 0.9693, 0.9603], ["O", 0.106, 0.189, 0.8401], ["O", 0.5131, 0.4693, 0.7584], ["Ba", 0.7651, 0.3486, 0.6154], ["O", 0.4341, 0.9115, 0.6401], ["Ba", 0.8361, 0.6501, 0.6966], ["O", 0.4447, 0.7406, 0.4878], ["O", 0.7634, 0.6186, 0.7652], ["Ba", 0.9282, 0.7025, 0.5442], ["O", 0.1889, 0.9221, 0.7406], ["O", 0.8085, 0.4713, 0.9592], ["O", 0.9957, 0.5981, 0.4854], ["Ba", 0.6452, 0.9791, 0.668], ["Ba", 0.1223, 0.1667, 0.6248], ["Ba", 0.4855, 0.556, 0.8352], ["O", 0.2059, 0.5122, 0.9652], ["O", 0.2667, 0.5296, 0.4939], ["Ba", 0.529, 0.7018, 0.7492], ["O", 0.3546, 0.3728, 0.8242], ["O", 0.8492, 0.3993, 0.8053], ["Y", 0.0145, 0.9707, 0.7101], ["Y", 0.1719, 0.7216, 0.7354], ["O", 0.5534, 0.4684, 0.6182], ["O", 0.224, 0.3067, 0.4295], ["Ba", 0.2495, 0.7437, 0.9344], ["Y", 0.3254, 0.9418, 0.6906], ["Ba", 0.6156, 0.5794, 0.5569], ["O", 0.0264, 0.1776, 0.7287], ["Y", 0.084, 0.1551, 0.4546], ["O", 0.3702, 0.3799, 0.9937], ["Y", 0.2704, 0.6732, 0.5373], ["O", 0.3392, 0.6228, 0.8801], ["Ba", 0.4881, 0.9186, 0.5766], ["O", 0.6844, 0.2246, 0.6674], ["O", 0.833, 0.5013, 0.5567], ["O", 0.7888, 0.2574, 0.4328], ["Y", 0.8302, 0.7801, 0.7925], ["O", 0.4606, 0.4588, 0.4245], ["O", 0.1228, 0.1357, 0.392], ["O", 0.6405, 0.7534, 0.6902], ["O", 0.6141, 0.6386, 0.4004], ["O", 0.2239, 0.1723, 0.5576], ["O", 0.9639, 0.0103, 0.4239], ["O", 0.0133, 0.6951, 0.7762], ["Y", 0.9794, 0.5068, 0.7691], ["Y", 0.1744, 0.3586, 0.8536], ["Ba", 0.4713, 0.2814, 0.6951], ["O", 0.2823, 0.2963, 0.738], ["Y", 0.0149, 0.4791, 0.947], ["O", 0.129, 0.6157, 0.5722], ["Y", 0.4651, 0.2307, 0.8565], ["O", 0.6274, 0.6073, 0.9817], ["Ba", 0.7828, 0.0521, 0.4736], ["O", 0.8873, 0.0399, 0.6659], ["O", 0.0266, 0.7755, 0.6924], ["O", 0.5017, 0.9272, 0.4325], ["O", 0.9072, 0.1968, 0.5843], ["O", 0.116, 0.8703, 0.8921], ["O", 0.6339, 0.1084, 0.4042], ["O", 0.0688, 0.3222, 0.4877], ["Ba", 0.1387, 0.788, 0.6306], ["Ba", 0.8259, 0.5065, 0.8617], ["O", 0.1602, 0.9918, 0.6649], ["O", 0.9659, 0.4451, 0.4172], ["Ba", 0.9256, 0.1663, 0.7921], ["O", 0.8724, 0.948, 0.7612], ["O", 0.4759, 0.7836, 0.9561], ["O", 0.2292, 0.8046, 0.4255], ["O", 0.2704, 0.3207, 0.6553], ["Ba", 0.8159, 0.45, 0.4718], ["Y", 0.1269, 0.0153, 0.5354], ["Y", 0.4579, 0.5395, 0.4784], ["O", 0.2421, 0.0661, 0.4773], ["Y", 0.7097, 0.4148, 0.7627], ["O", 0.3184, 0.7448, 0.6952], ["O", 0.6945, 0.9517, 0.5994], ["O", 0.1258, 0.4673, 0.8071], ["Y", 0.852, 0.2353, 0.6978], ["O", 0.1369, 0.5104, 0.7296], ["O", 0.7595, 0.8427, 0.4972], ["Ba", 0.2605, 0.1116, 0.776], ["O", 0.542, 0.2514, 0.9614], ["O", 0.473, 0.4296, 0.5275], ["O", 0.453, 0.0833, 0.8164], ["Y", 0.1352, 0.3397, 0.6991], ["O", 0.3112, 0.2641, 0.8931], ["O", 0.9867, 0.285, 0.9567], ["Ba", 0.5102, 0.9076, 0.8524], ["O", 0.5886, 0.3801, 0.8753], ["Ba", 0.4182, 0.4429, 0.9248], ["Ba", 0.3216, 0.2709, 0.5019], ["Y", 0.1216, 0.4806, 0.4575], ["O", 0.2214, 0.8501, 0.5177], ["O", 0.6329, 0.8326, 0.803], ["O", 0.0146, 0.6853, 0.9582], ["Y", 0.3302, 0.8896, 0.4667], ["O", 0.8806, 0.8697, 0.9846], ["O", 0.4116, 0.6985, 0.5775], ["O", 0.1141, 0.6193, 0.3997], ["Ba", 0.9127, 0.8295, 0.9074], ["O", 0.0264, 0.9272, 0.5825], ["O", 0.7819, 0.7928, 0.4195], ["Y", 0.2978, 0.4572, 0.7708], ["O", 0.7375, 0.0327, 0.9594], ["O", 0.7325, 0.2246, 0.7518], ["O", 0.9905, 0.0528, 0.4971], ["Ba", 0.9887, 0.7953, 0.4503], ["O", 0.5664, 0.0933, 0.8896], ["O", 0.6468, 0.5886, 0.4835], ["O", 0.9793, 0.3213, 0.6601], ["O", 0.1256, 0.118, 0.9861], ["O", 0.3085, 0.6565, 0.7808], ["O", 0.4553, 0.056, 0.7174], ["Ba", 0.3631, 0.4131, 0.5967], ["Ba", 0.4756, 0.6784, 0.6494], ["Ba", 0.0231, 0.3829, 0.5541], ["O", 0.8738, 0.722, 0.8495], ["Ba", 0.5046, 0.0182, 0.951], ["O", 0.8567, 0.4284, 0.7235], ["Ba", 0.6177, 0.0387, 0.7651], ["Ba", 0.1522, 0.0962, 0.9053], ["Y", 0.6343, 0.7657, 0.4624], ["Ba", 0.7235, 0.2423, 0.9229], ["Ba", 0.1462, 0.6926, 0.8359]]}, "structure_after_r2scan": {"lattice_angstrom": [[11.229, 0.0, 0.0], [0.0, 11.229, 0.0], [0.0, 0.0, 36.687]], "sites_fractional": [["Ge", 0.0112, 0.0205, 0.3754], ["Ge", 0.2281, 0.2486, 0.3832], ["Ge", 0.0135, 0.5101, 0.3766], ["Ge", 0.2171, 0.7324, 0.3799], ["Ge", 0.5215, 0.0014, 0.3865], ["Ge", 0.7309, 0.2282, 0.3878], ["Ge", 0.5216, 0.5168, 0.3824], ["Ge", 0.7288, 0.7395, 0.3822], ["Ge", 0.375, 0.1219, 0.3502], ["Ge", 0.3735, 0.6232, 0.3459], ["Ge", 0.8639, 0.1302, 0.3427], ["Ge", 0.8675, 0.6246, 0.3439], ["Si", 0.1302, 0.3791, 0.3403], ["Si", 0.1213, 0.8745, 0.3409], ["Si", 0.6316, 0.3748, 0.3469], ["Si", 0.6259, 0.8775, 0.3432], ["Si", 0.2524, 0.0008, 0.3074], ["Si", 0.2531, 0.502, 0.3053], ["Si", 0.7482, 0.9987, 0.3055], ["Si", 0.7481, 0.4952, 0.3065], ["Ge", 0.9993, 0.2524, 0.3056], ["Ge", 0.9955, 0.7497, 0.3052], ["Ge", 0.5007, 0.25, 0.3091], ["Ge", 0.4987, 0.7516, 0.3067], ["Ge", 0.1264, 0.1236, 0.2678], ["Ge", 0.3736, 0.3764, 0.2678], ["Ge", 0.1264, 0.6236, 0.2678], ["Ge", 0.3736, 0.8764, 0.2678], ["Ge", 0.6264, 0.1236, 0.2678], ["Ge", 0.8736, 0.3764, 0.2678], ["Ge", 0.6264, 0.6236, 0.2678], ["Ge", 0.8736, 0.8764, 0.2678], ["Ge", 0.0014, 0.9986, 0.2287], ["Ge", 0.2486, 0.2514, 0.2287], ["Ge", 0.0014, 0.4986, 0.2287], ["Ge", 0.2486, 0.7514, 0.2287], ["Ge", 0.5014, 0.9986, 0.2287], ["Ge", 0.7486, 0.2514, 0.2287], ["Ge", 0.5014, 0.4986, 0.2287], ["Ge", 0.7486, 0.7514, 0.2287], ["Ge", 0.3736, 0.1236, 0.1904], ["Ge", 0.3736, 0.6236, 0.1904], ["Ge", 0.8736, 0.1236, 0.1904], ["Ge", 0.8736, 0.6236, 0.1904], ["Si", 0.1264, 0.3764, 0.1904], ["Si", 0.1264, 0.8764, 0.1904], ["Si", 0.6264, 0.3764, 0.1904], ["Si", 0.6264, 0.8764, 0.1904], ["Si", 0.2486, 0.9986, 0.153], ["Si", 0.2486, 0.4986, 0.153], ["Si", 0.7486, 0.9986, 0.153], ["Si", 0.7486, 0.4986, 0.153], ["Ge", 0.0014, 0.2514, 0.153], ["Ge", 0.0014, 0.7514, 0.153], ["Ge", 0.5014, 0.2514, 0.153], ["Ge", 0.5014, 0.7514, 0.153], ["Ge", 0.1264, 0.1236, 0.1148], ["Ge", 0.3736, 0.3764, 0.1148], ["Ge", 0.1264, 0.6236, 0.1148], ["Ge", 0.3736, 0.8764, 0.1148], ["Ge", 0.6264, 0.1236, 0.1148], ["Ge", 0.8736, 0.3764, 0.1148], ["Ge", 0.6264, 0.6236, 0.1148], ["Ge", 0.8736, 0.8764, 0.1148], ["Ge", 0.0024, 0.997, 0.0753], ["Ge", 0.2527, 0.2459, 0.0766], ["Ge", 0.0003, 0.4975, 0.0756], ["Ge", 0.2515, 0.7502, 0.0746], ["Ge", 0.5055, 0.9938, 0.0738], ["Ge", 0.7523, 0.2487, 0.0747], ["Ge", 0.5032, 0.5005, 0.0757], ["Ge", 0.7504, 0.7498, 0.0759], ["Ge", 0.3725, 0.117, 0.0364], ["Ge", 0.376, 0.6226, 0.0358], ["Ge", 0.8743, 0.1173, 0.0356], ["Ge", 0.8683, 0.6182, 0.0373], ["Si", 0.127, 0.3701, 0.0399], ["Si", 0.1278, 0.8746, 0.0364], ["Si", 0.6371, 0.3844, 0.0379], ["Si", 0.6372, 0.8722, 0.0346], ["Si", 0.2258, 0.0155, 0.9984], ["Si", 0.2658, 0.4712, 0.004], ["Si", 0.7832, 0.9723, 0.9962], ["Si", 0.7367, 0.5171, 0.9954], ["Ge", 0.0223, 0.23, 0.0002], ["Ge", 0.9843, 0.7565, 0.0007], ["Ge", 0.4909, 0.2733, 0.0057], ["Ge", 0.5282, 0.726, 0.9971], ["O", 0.0459, 0.4699, 0.8917], ["Y", 0.8883, 0.9975, 0.6049], ["O", 0.2799, 0.9643, 0.9614], ["O", 0.0954, 0.1977, 0.8457], ["O", 0.5315, 0.4684, 0.7596], ["Ba", 0.7733, 0.3292, 0.6142], ["O", 0.453, 0.9058, 0.636], ["Ba", 0.8515, 0.6455, 0.6932], ["O", 0.4222, 0.72, 0.4807], ["O", 0.7867, 0.6167, 0.7621], ["Ba", 0.9617, 0.67, 0.5487], ["O", 0.209, 0.917, 0.7364], ["O", 0.8115, 0.4696, 0.9608], ["O", 0.0024, 0.592, 0.4844], ["Ba", 0.6555, 0.9713, 0.6654], ["Ba", 0.1293, 0.1555, 0.6241], ["Ba", 0.4962, 0.5456, 0.8331], ["O", 0.2086, 0.512, 0.9655], ["O", 0.273, 0.5039, 0.493], ["Ba", 0.5466, 0.6979, 0.7478], ["O", 0.3621, 0.3639, 0.8217], ["O", 0.8619, 0.4005, 0.8028], ["Y", 0.0316, 0.9639, 0.7082], ["Y", 0.1889, 0.7177, 0.7328], ["O", 0.5489, 0.4523, 0.6192], ["O", 0.2238, 0.2982, 0.4285], ["Ba", 0.256, 0.7382, 0.9328], ["Y", 0.3425, 0.9341, 0.6858], ["Ba", 0.6237, 0.5445, 0.5566], ["O", 0.0465, 0.1747, 0.7243], ["Y", 0.0754, 0.142, 0.4532], ["O", 0.3715, 0.377, 0.9934], ["Y", 0.2835, 0.6637, 0.5313], ["O", 0.3435, 0.6073, 0.8789], ["Ba", 0.5376, 0.895, 0.5667], ["O", 0.6957, 0.214, 0.6668], ["O", 0.8446, 0.4798, 0.5547], ["O", 0.7863, 0.2541, 0.4311], ["Y", 0.8505, 0.7812, 0.7893], ["O", 0.4675, 0.4498, 0.4214], ["O", 0.1181, 0.1317, 0.3905], ["O", 0.6524, 0.7473, 0.689], ["O", 0.6128, 0.6404, 0.3996], ["O", 0.204, 0.1638, 0.5536], ["O", 0.9618, 0.9973, 0.4201], ["O", 0.0323, 0.6971, 0.7743], ["Y", 0.9925, 0.5098, 0.7668], ["Y", 0.1834, 0.3612, 0.8535], ["Ba", 0.4797, 0.2848, 0.6876], ["O", 0.2964, 0.3015, 0.7327], ["Y", 0.0181, 0.4801, 0.9473], ["O", 0.1588, 0.5966, 0.5718], ["Y", 0.4722, 0.2269, 0.8543], ["O", 0.6289, 0.6055, 0.9826], ["Ba", 0.7698, 0.0373, 0.4646], ["O", 0.9035, 0.033, 0.6645], ["O", 0.0411, 0.7693, 0.6904], ["O", 0.4909, 0.9249, 0.4279], ["O", 0.9056, 0.1697, 0.5817], ["O", 0.1296, 0.868, 0.8905], ["O", 0.6292, 0.1092, 0.4013], ["O", 0.055, 0.3088, 0.4846], ["Ba", 0.1604, 0.7746, 0.6301], ["Ba", 0.843, 0.5055, 0.8591], ["O", 0.1754, 0.9811, 0.6615], ["O", 0.9672, 0.4435, 0.4165], ["Ba", 0.9491, 0.1694, 0.7894], ["O", 0.8935, 0.9479, 0.7583], ["O", 0.4803, 0.7796, 0.9553], ["O", 0.2248, 0.8122, 0.4209], ["O", 0.2703, 0.3192, 0.6509], ["Ba", 0.8176, 0.4464, 0.4721], ["Y", 0.1219, 0.9979, 0.5322], ["Y", 0.4641, 0.5178, 0.4764], ["O", 0.2336, 0.0554, 0.4763], ["Y", 0.7279, 0.4122, 0.7597], ["O", 0.3282, 0.7366, 0.6891], ["O", 0.7245, 0.9043, 0.6005], ["O", 0.1359, 0.4643, 0.8055], ["Y", 0.8668, 0.2261, 0.6962], ["O", 0.1487, 0.5101, 0.7278], ["O", 0.6538, 0.888, 0.5024], ["Ba", 0.291, 0.1084, 0.767], ["O", 0.5424, 0.246, 0.9615], ["O", 0.4886, 0.4001, 0.5225], ["O", 0.4709, 0.0817, 0.813], ["Y", 0.1414, 0.3409, 0.6962], ["O", 0.3195, 0.2589, 0.8914], ["O", 0.9914, 0.2845, 0.9563], ["Ba", 0.5272, 0.9077, 0.848], ["O", 0.5917, 0.3747, 0.8749], ["Ba", 0.4228, 0.4382, 0.9239], ["Ba", 0.3218, 0.2549, 0.5016], ["Y", 0.1221, 0.4664, 0.4574], ["O", 0.2039, 0.8292, 0.5103], ["O", 0.6544, 0.8362, 0.7992], ["O", 0.0174, 0.6875, 0.9582], ["Y", 0.3253, 0.8851, 0.4636], ["O", 0.8819, 0.8714, 0.9841], ["O", 0.432, 0.6828, 0.5687], ["O", 0.1172, 0.618, 0.3982], ["Ba", 0.925, 0.8306, 0.9045], ["O", 0.0394, 0.9041, 0.58], ["O", 0.7733, 0.7974, 0.4249], ["Y", 0.3078, 0.4537, 0.7687], ["O", 0.7358, 0.0328, 0.9596], ["O", 0.7559, 0.222, 0.7505], ["O", 0.9837, 0.0258, 0.493], ["Ba", 0.0062, 0.7922, 0.4515], ["O", 0.5751, 0.0904, 0.8879], ["O", 0.6447, 0.5903, 0.4843], ["O", 0.9846, 0.3132, 0.6558], ["O", 0.1283, 0.1163, 0.9863], ["O", 0.3227, 0.6521, 0.7782], ["O", 0.4628, 0.0551, 0.7151], ["Ba", 0.3503, 0.4229, 0.5947], ["Ba", 0.4953, 0.6778, 0.645], ["Ba", 0.0245, 0.3387, 0.5526], ["O", 0.8896, 0.7222, 0.8469], ["Ba", 0.5053, 0.016, 0.9485], ["O", 0.8785, 0.4218, 0.7212], ["Ba", 0.6372, 0.0398, 0.761], ["Ba", 0.1565, 0.0979, 0.9053], ["Y", 0.6086, 0.765, 0.4626], ["Ba", 0.7255, 0.2414, 0.9222], ["Ba", 0.1615, 0.6919, 0.8337]]}, "definitions": "The barrier for holes is the channel's valence edge less the insulator's, and that for electrons is the insulator's conduction edge less the channel's. By our own rule, the glass's valence edge passes over one filled level for every 20 anions, which in oxides usually puts it 0.2 to 0.7 eV under the highest, and with nitrogen can put it further. Its conduction edge passes over up to as many empty levels that are spread over fewer than ten atoms.", "run_times": ["r²SCAN and HSE06 on the channel's crystal in our DFT code (8 atoms): 227 s on 16 vCPUs (AMD EPYC).", "melt, quench and vibrations of the glass with PET-MAD, 6 runs (88 atoms): 1,200 to 1,798 s each on 4 vCPUs (AMD EPYC).", "r²SCAN relaxation of the glass in our DFT code, 6 runs (88 atoms): 262 to 971 s each on 16 vCPUs (AMD EPYC, Intel Xeon).", "levels of the glass in our DFT code, once with HSE06 and twice with dielectric-dependent PBE0, 6 runs (88 atoms): 263 to 503 s each on 16 vCPUs (AMD EPYC, Intel Xeon).", "melt and quench of the insulator on the channel with PET-MAD, 10 runs (214 atoms): 664 to 1,320 s each on 16 vCPUs (AMD EPYC, Intel Xeon).", "r²SCAN relaxation of the stack in our DFT code, 10 runs (214 atoms): 333 to 560 s each on 16 vCPUs (AMD EPYC, Intel Xeon)."]}